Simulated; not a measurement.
{"formula": "C10H4Br2N4S4", "space_group": "P2_1/c", "property": "orbital make-up of the electronic states", "method": {"name": "r²SCAN+rVV10, with Löwdin's projections of the states", "program": "our DFT code", "known_error": "In our tests on 61 crystals, our DFT code and VASP agreed within 0.05 eV on a centre and 1 point on a share nine times in ten, but another choice of orbitals often changes a share by 10 to 60% of itself, and typically moves a centre by 0.1 eV, or by 0.3 for an early metal's d and 0.7 for a metal's p."}, "notes": ["Our DFT code projects the states on free atoms' orbitals, made orthogonal by Löwdin's method, and our own script averages over energy, so counts and shares are approximate.", "A shell's centre is the mean energy of the middle 80% of its filled states, over all its element's atoms, and its marks are the means around their 10% and 90% points. Its count includes its share of the bonds, so a formally empty shell has one too.", "What a shell has below the lowest energy that is counted, as in the 2s bands of N, O and F, is left out, so its count can be short.", "Energies are from the valence-band top, and states are counted down to −12 eV. A shell may have gaps between its marks, so its centre is a mean and needn't be a level. Weight in a distant band can pull a mark far out, and the centre too.", "The shares of the highest filled and the lowest empty state are means over any states that are degenerate with them. Those within 0.3 eV can differ, since a flatter band nearby can outweigh that state.", "The rest of the states lies in shells that aren't named, such as most elements' outer s, or in no orbital, as between the atoms.", "These states are calculated without spin–orbit coupling, which would split Br 4p."], "caution": "The crystal's structure or ground state is in some doubt; see the notes after the results.", "values": {"filled_shells": {"C 2p": {"electrons_per_atom": 2.6, "centre_eV": -5.41, "lower_mark_eV": -9.5, "upper_mark_eV": -1.3}, "H 1s": {"electrons_per_atom": 0.7, "centre_eV": -6.73, "lower_mark_eV": -9.4, "upper_mark_eV": -4.5}, "N 2p": {"electrons_per_atom": 3.4, "centre_eV": -4.07, "lower_mark_eV": -8.9, "upper_mark_eV": -1.7}, "S 3p": {"electrons_per_atom": 3.3, "centre_eV": -4.43, "lower_mark_eV": -8.3, "upper_mark_eV": -1.7}, "Br 4p": {"electrons_per_atom": 5.0, "centre_eV": -3.49, "lower_mark_eV": -6.7, "upper_mark_eV": -1.9}}, "shares_within_0.3_eV_of_the_valence_band_top_percent": {"C 2p": 64, "S 3p": 17, "Br 4p": 13, "N 2p": 5, "the rest": 1}, "shares_within_0.3_eV_of_the_conduction_band_bottom_percent": {"N 2p": 49, "S 3p": 45, "C 2p": 2, "the rest": 3}, "shares_of_the_highest_filled_state_percent": {"C 2p": 65, "Br 4p": 15, "S 3p": 14, "N 2p": 5, "the rest": 1}, "shares_of_the_lowest_empty_state_percent": {"N 2p": 50, "S 3p": 45, "C 2p": 2, "the rest": 4}}, "structure": {"cell": {"a": 11.271, "b": 6.08, "c": 10.937, "beta": 108.85}, "sites": [["C", "4e", 0.1168, 0.2408, 0.0097], ["C", "4e", 0.2046, 0.0795, 0.5164], ["C", "4e", 0.2771, 0.0412, 0.4388], ["C", "4e", 0.3393, 0.7449, 0.0826], ["C", "4e", 0.3552, 0.6453, 0.9768], ["H", "4e", 0.2744, 0.147, 0.3584], ["H", "4e", 0.4206, 0.7024, 0.9302], ["N", "4e", 0.0645, 0.2409, 0.1023], ["N", "4e", 0.1027, 0.1017, 0.9129], ["S", "4e", 0.0308, 0.6094, 0.3489], ["S", "4e", 0.2309, 0.615, 0.1375], ["Br", "4e", 0.4252, 0.508, 0.6695]], "relaxed_in": "r²SCAN+rVV10", "starting_structure": "a measured one from the Crystallography Open Database"}, "ground_state": {"method": "r²SCAN+rVV10", "program": "our DFT code", "energy_above_hull_meV_per_atom": 381, "magnetic_order": "none"}, "notes_on_the_results": {"notes": ["The remaining notes are on the crystal's structure and ground state.", "In our tests on crystals of molecules, so narrow a gap in r²SCAN+rVV10 was typically 25 to 40% narrower than HSE06's, which may itself be too narrow."]}, "run_times": {"this_property": ["Our DFT code, r²SCAN+rVV10 single point with density of states (48 atoms, 36 k-points, 324-point k-mesh for the density of states): 3.2 min on 16 vCPUs (Intel Xeon)."]}}